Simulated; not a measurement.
{"formula": "RbKSr2Bi2", "space_group": "P4mm", "property": "relaxed structure and formation energy", "method": {"name": "r²SCAN+rVV10", "program": "our DFT code"}, "notes": ["A learned potential took the relaxation's first steps, and DFT finished it. No distortion of lower symmetry was looked for, except any that an order of spins or orbitals brings, so the crystal may be unstable against one.", "The values with spin–orbit coupling rest on a further run, with no atom moved. All the others leave it out. In our tests on six compounds, our DFT code and VASP differed by 0.01 eV per atom on average in the coupling's effect on the formation energy.", "The hull is built from a list of measured and predicted phases of these elements, in the same method. Most of those were relaxed by a learned potential and then loosely by DFT, which in a few left the potential's cell as it was.", "Without spin–orbit coupling, which lowers free atoms of Tl, Pb, Bi and Po, the cohesive energy is too high.", "A label such as Bi1 counts that element's sites, in the structure's order.", "Our list of phases has no other structure of this formula, so none was compared.", "Without spin–orbit coupling, the gap in r²SCAN+rVV10 of a compound of Pb, Bi or Po can be far wider than the real one, as it is in PbTe and Bi₂Te₃.", "With spin–orbit coupling a gap in r²SCAN+rVV10 is usually too narrow, so it needn't be nearer the real one than the gap without."], "structure": {"cell": {"a": 5.665, "c": 8.601}, "sites": [["Rb", "1a", 0, 0, 0], ["K", "1b", 0.5, 0.5, 0.257], ["Sr", "2c", 0.5, 0, 0.6306], ["Bi", "1a", 0, 0, 0.4213], ["Bi", "1b", 0.5, 0.5, 0.8425]], "relaxed_in": "r²SCAN+rVV10", "before_relaxation": {"source": "a calculated one from the Open Quantum Materials Database", "space_group": "P4mm", "cell": {"a": 5.679, "c": 8.799}, "sites": [["Rb", "1a", 0, 0, 0], ["K", "1b", 0.5, 0.5, 0.2625], ["Sr", "2c", 0.5, 0, 0.6312], ["Bi", "1a", 0, 0, 0.4182], ["Bi", "1b", 0.5, 0.5, 0.8465]]}}, "values": {"formation_energy_eV_per_atom": -0.841, "energy_above_hull_meV_per_atom": 44, "cohesive_energy_eV_per_atom": 2.63, "band_gap_eV": 1.1, "gap_is_direct": false, "least_direct_gap_eV": 1.14, "density_g_per_cm3": 4.32, "volume_Å3_per_atom": 46.01, "magnetic_order": "none", "formation_energy_with_spin_orbit_eV_per_atom": -0.826, "band_gap_with_spin_orbit_eV": 0.75, "least_direct_gap_with_spin_orbit_eV": 0.75, "dimensions_of_bonding": 3, "is_polar": true, "nearest_neighbours_Å": {"Sr–Bi": 3.36, "K–Bi": 3.56, "Rb–Bi": 3.62}, "neighbours": {"Rb": "5 Bi (1 at 3.62 and 4 at 4.23 Å), 4 Sr at 4.26 Å and 4 K at 4.58 Å [1 more Bi at 4.98 Å]", "K": "5 Bi (1 at 3.56 and 4 at 4.25 Å), 4 Sr at 4.28 Å and 4 Rb at 4.58 Å [1 more Bi at 5.04 Å]", "Sr": "4 Bi (2 at 3.36 and 2 at 3.37 Å), 4 Sr at 4.01 Å, 2 Rb at 4.26 Å and 2 K at 4.28 Å", "Bi1": "4 Sr at 3.36 Å, 1 Rb at 3.62 Å and 4 K at 4.25 Å", "Bi2": "4 Sr at 3.37 Å, 1 K at 3.56 Å and 4 Rb at 4.23 Å"}, "lowest_mixture_of_other_formulas": [{"formula": "KSrBi", "space_group": "P6_3/mmc", "share_of_atoms": 0.5, "formation_energy_eV_per_atom": -0.888, "structure_is_from": "our own calculations"}, {"formula": "RbSrBi", "space_group": "Pnma", "share_of_atoms": 0.5, "formation_energy_eV_per_atom": -0.882, "structure_is_from": "OQMD"}], "energy_above_that_mixture_meV_per_atom": 44}, "notes_on_the_results": {"notes": ["The formation energy is relative to bcc Rb, bcc K, fcc Sr (ferromagnetic in r²SCAN+rVV10, unlike the real metal; the moments lower that metal by about 8 meV per Sr atom) and rhombohedral Bi.", "No moments survive from a start with parallel spins.", "The band gap is indirect, from M to Γ. The least direct gap lies at Γ."], "on_the_method": {"known_error": "On compounds with a large volume per atom in our tests, it missed measured formation enthalpies by 0.06 eV per atom and volumes by 1.7% on average. Its competing phases and elements may have used any of our builds. Put on one zero, their energies agreed within 0.13 meV per atom in nine of ten, but about one magnetic run in fifty ended in another state."}}, "run_times": {"relaxation_and_ground_state": ["The learned potential PET-MAD, first guess at the structure, which DFT may not use (6 atoms): 11 s on 4 vCPUs (Intel Xeon).", "Our DFT code, r²SCAN+rVV10 single point, 2 runs (6 atoms, 36 k-points): 10 s and 11 s (spin-polarised) on 4 vCPUs (Intel Xeon).", "Our DFT code, r²SCAN+rVV10 relaxation (6 atoms, 36 k-points, 6 steps): 15 s on 4 vCPUs (Intel Xeon).", "Our DFT code, r²SCAN+rVV10 relaxation (6 atoms, 150 k-points, 2 steps): 10 s on 16 vCPUs (Intel Xeon).", "Our DFT code, r²SCAN+rVV10 single point with band energies, 2 runs (6 atoms, 36 k-points): 9 s (bands at 6 k-points) and 15 s (bands at 43 k-points) on 4 vCPUs (Intel Xeon).", "Our DFT code, r²SCAN+rVV10+SOC single point with band energies (6 atoms, 36 k-points, bands at 9 k-points): 28 s on 4 vCPUs (Intel Xeon).", "Our DFT code, r²SCAN+rVV10+SOC single point with band energies (6 atoms, 36 k-points, with a search for the band edges over many further k-points): 11 s on 16 vCPUs (Intel Xeon).", "Together these used 12 vCPU-minutes."]}}